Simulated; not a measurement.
{"formula": "HgZn3Se4", "space_group": "Pmn2_1", "property": "point defect", "of": {"defect": "Fe on Zn's site", "site": ["Zn", "2a", 0, 0.8261, 0.4948]}, "method": {"name": "HSE06 supercell at one k-point, with the atoms held where r²SCAN+rVV10 left them after a search in PBEsol, and corrected for its size", "program": "VASP 6.6.1, with our DFT code for the band gap and the permittivities, and pydefect 0.10.1 for the correction", "known_error": "Twelve levels of V to Ni in five semiconductors, none an oxide or halide, lay 0.2 eV too near the valence band on average and up to 0.75."}, "notes": ["Charges from +2 to −2 were calculated, in a supercell of 48 atoms whose images lie 9.7 Å apart. There, at one mean-value k-point, away from Γ, VASP relaxed 27 defect structures with PBEsol, and then, with r²SCAN+rVV10, the best at each charge that the defect held. A relaxation stops, often at its first step in the second functional, once it is predicted to gain under 4 meV more in the first or 8 meV in the second, and that gain is counted. One that runs out of steps may have up to 50 meV left. The size correction (after Kumagai and Oba) uses a static permittivity of 10.9 to 11.7 by axis. Of two sites it is on the one that is lowest at a charge of 0, by 0.06 eV in PBEsol. Its other charges were started only there, and on another site its levels may differ.", "Where Fe has a partly filled d or f shell, its levels are less sure, since its structures and spins come from semilocal functionals, and a hybrid too can misplace such a shell.", "An electron that might trap itself beside it wasn't sought. Only the nearest neighbours are listed, so longer bonds may be left out.", "The remaining notes are on the crystal's structure and ground state.", "Without spin–orbit coupling, a narrow gap in r²SCAN+rVV10 of a compound of Sb, Te, Hg or Tl can be too wide as well as too narrow."], "values": {"host_band_gap_eV": 1.69, "stable_charges": [1, 0], "transition_levels": [{"charges": "+1/0", "above_valence_band_eV": 0.28, "below_conduction_band_eV": 1.41}]}, "structure": {"cell": {"a": 8.127, "b": 7.031, "c": 6.69}, "sites": [["Hg", "2a", 0, 0.1651, 0], ["Zn", "2a", 0, 0.8261, 0.4948], ["Zn", "4b", 0.2495, 0.3357, 0.4927], ["Se", "2a", 0, 0.161, 0.3953], ["Se", "2a", 0, 0.8109, 0.86], ["Se", "4b", 0.2364, 0.6579, 0.3583]], "relaxed_in": "r²SCAN+rVV10", "starting_structure": "a calculated one from the Alexandria database"}, "ground_state": {"method": "r²SCAN+rVV10", "program": "our DFT code", "energy_above_hull_meV_per_atom": 15, "magnetic_order": "none"}, "notes_on_the_results": {"notes": ["VASP then ran HSE06 on four of the defect's structures and on the perfect cell, with the atoms held. Those are the states that were stable in r²SCAN or might become so, with any other spin that lay lowest in PBEsol but that neither of the two could hold, and the hybrid hasn't tested any other charge. The valence-band top is the perfect cell's highest level, moved by r²SCAN's step from its k-point to the true top, and the gap of 1.7 eV is HSE06's by our DFT code. These values leave out spin–orbit coupling, which narrows the ground state's gap by 0.10 eV.", "As the Fermi level rises through the gap, the defect's charge goes from +1 to 0. (+1/0) lies 0.28 eV above the valence-band top and 1.41 eV below the conduction-band bottom. No negative state was found to be stable in the gap.", "Counting from the valence-band top, the study from r²SCAN+rVV10's energies, in the same gap, has (+1/0) at 0.71 eV.", "At a charge of 0, with four unpaired electrons and 95% of the atoms' spin on one Fe, it has 4 Se at 2.44 Å, where Zn had 4 Se at 2.44 Å. At a charge of +1, with five unpaired electrons and 85% of the atoms' spin on one Fe, it has 4 Se at 2.41 Å, where Zn had 4 Se at 2.44 Å.", "In HSE06 some of the charge is in a band at a charge of +2, so that state is left out."]}, "run_times": {"this_property": ["Our DFT code, r²SCAN single point, 2 runs (16 atoms): 26 s (36 k-points) and 62 s (96 k-points) on 4 vCPUs (Intel Xeon).", "Our DFT code, r²SCAN single point with band energies (16 atoms, 36 k-points, bands at 72 k-points): 19 s on 16 vCPUs (AMD EPYC).", "Our DFT code, r²SCAN single point with band energies, 2 runs (16 atoms): 12 s (36 k-points, bands at 5 k-points) and 51 s (54 k-points, bands at 4 k-points) on 4 vCPUs.", "Our DFT code, HSE06 single point (16 atoms, 54 k-points): 4.9 min on 16 vCPUs (AMD EPYC).", "Our DFT code, r²SCAN DFPT Γ-point phonons, permittivity and Born charges with their ground state (16 atoms, 72 k-points, 150-point k-mesh for the density and further k-points of its own for the field's response): 16 min on 4 vCPUs (Intel Xeon 6975P-C).", "pydefect, finite-size charge corrections, 30 runs: 1 to 3 s each on 4 vCPUs (AMD EPYC), summing to 66 s.", "Its runs, timed or not, include those on the perfect crystal, and the semilocal search for the defect's structures."]}}